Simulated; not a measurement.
{"formula": "Rb2ZnGeSe4", "space_group": "I-42m", "property": "relaxed structure and formation energy", "method": {"name": "r²SCAN+rVV10", "program": "dft"}, "notes": ["A learned potential took the relaxation's first steps, and DFT finished it. No distortion of lower symmetry was looked for, except any that an order of spins or orbitals brings, so the crystal may be unstable against one.", "The hull is built from a list of measured and predicted phases of these elements, in the same method. Most of those were relaxed by a learned potential and then loosely by DFT, which in a few left the potential's cell as it was.", "The formation energy is relative to bcc Rb, hcp Zn, diamond Ge and trigonal Se.", "Our list of phases has no other structure of this formula, so none was compared.", "The gap in r²SCAN+rVV10 is typically 20 to 30% too narrow, by our tests."], "structure": {"cell": {"a": 8.183, "c": 6.58}, "sites": [["Rb", "4c", 0, 0.5, 0], ["Zn", "2a", 0, 0, 0], ["Ge", "2b", 0, 0, 0.5], ["Se", "8i", 0.156, 0.156, 0.2638]], "relaxed_in": "r²SCAN+rVV10", "before_relaxation": {"source": "a calculated one, made by putting other elements into a structure from the Materials Project or the Crystallography Open Database and relaxing it with the learned potential PET-OMat", "space_group": "I-42m", "cell": {"a": 8.429, "c": 6.73}, "sites": [["Rb", "4c", 0, 0.5, 0], ["Zn", "2a", 0, 0, 0], ["Ge", "2b", 0, 0, 0.5], ["Se", "8i", 0.1527, 0.1527, 0.2636]]}}, "values": {"formation_energy_eV_per_atom": -0.969, "energy_above_hull_meV_per_atom": 7, "cohesive_energy_eV_per_atom": 3.25, "band_gap_eV": 2.04, "gap_is_direct": false, "least_direct_gap_eV": 2.37, "density_g_per_cm3": 4.71, "volume_Å3_per_atom": 27.54, "magnetic_order": "none", "dimensions_of_bonding": 3, "is_polar": false, "nearest_neighbours_Å": {"Ge–Se": 2.38, "Zn–Se": 2.5, "Rb–Rb": 3.29}, "neighbours": {"Rb": "2 Rb at 3.29 Å and 8 Se (4 at 3.46 and 4 at 3.54 Å)", "Zn": "4 Se at 2.50 Å [ZnSe₄ tetrahedron, angles 92 to 119°]", "Ge": "4 Se at 2.38 Å [GeSe₄ tetrahedron, angles 99 to 115°]", "Se": "1 Ge at 2.38 Å, 1 Zn at 2.50 Å (Ge–Se–Zn 85°) and 4 Rb (2 at 3.46 and 2 at 3.54 Å)"}, "shortest_distances_of_other_pairs_Å": {"Zn–Ge": 3.29}, "lowest_mixture_of_other_formulas": [{"formula": "Rb2GeSe3", "space_group": "C2/m", "share_of_atoms": 0.75, "formation_energy_eV_per_atom": -1.026, "structure_is_from": "the Materials Project"}, {"formula": "ZnSe", "space_group": "F-43m", "share_of_atoms": 0.25, "formation_energy_eV_per_atom": -0.828, "structure_is_from": "the Materials Project"}], "energy_above_that_mixture_meV_per_atom": 7}, "notes_on_the_results": {"notes": ["Through its 4 Se, Zn shares edges with 2 Ge. Through its 4 Se, Ge shares edges with 2 Zn. That count leaves out Rb.", "No moments survive from a start with parallel spins.", "The band gap is indirect, from Γ to the zone-boundary point k = (1, 0, 0). The least direct gap lies at the zone-boundary point k = (1, 0, 0). Here k is in the reciprocal axes of the conventional cell."], "on_the_method": {"known_error": "On compounds with a large volume per atom in our tests, it missed measured formation enthalpies by 0.06 eV per atom and volumes by 1.7% on average. Its competing phases and elements may have used any of our builds. Put on one zero, their energies agreed within 0.13 meV per atom in nine of ten, but about one magnetic run in fifty ended in another state."}}, "run_times": {"relaxation_and_ground_state": ["The learned potential PET-MAD, first guess at the structure, which DFT may not use (8 atoms): 10 s on 4 vCPUs (AMD EPYC).", "r²SCAN+rVV10 single point, 2 runs (8 atoms): 9 s (45 k-points, spin-polarised) and 27 s (192 k-points) on 4 vCPUs.", "r²SCAN+rVV10 relaxation (8 atoms, 45 k-points, 5 steps): 13 s on 4 vCPUs (Intel Xeon).", "r²SCAN+rVV10 single point with band energies, 2 runs (8 atoms, 45 k-points): 19 s (bands at 18 k-points) and 23 s (bands at 36 k-points) on 4 vCPUs (Intel Xeon).", "Together these used 6.7 vCPU-minutes."]}}